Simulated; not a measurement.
{"material": "amorphous B₅₈Si₁₈Y₁₈Zn₆ oxide", "nominal_atomic_percent": {"B": 22.66, "O": 60.94, "Si": 7.03, "Y": 7.03, "Zn": 2.34}, "how_its_cells_were_made": "The learned potential PET-MAD-S 1.6 cooled 6 melts of about 101 atoms (starting temperature 2900 to 3500 K) at 81 to 96 K/ps, with its pressure corrected to DFT's, to 45% of their starting temperature, and then to 300 K in a few ps. VASP, in r²SCAN+rVV10 without spin, then relaxed each glass's atoms and volume at 0 K. Springs kept the hot anions from pairing. So fast a quench leaves more disorder than a real glass has, and the composition may really crystallise or unmix.", "caution": "Some of these results are doubtful; see the notes after them.", "cell": "Number 3 of 6. One cell's values scatter about the glass's.", "atoms_in_the_cell": {"B": 23, "O": 61, "Si": 7, "Y": 7, "Zn": 2}, "structure": {"method": "A learned potential's quench, last relaxed in r²SCAN+rVV10 by our DFT code.", "cubic_cell_side_angstrom": 10.35, "positions_angstrom": {"B": [[2.59, 3.72, 0.54], [7.45, 0.5, 0.99], [3.15, 7.14, 9.29], [9.76, 6.94, 0.27], [2.0, 4.2, 3.8], [5.96, 6.68, 2.73], [1.8, 1.05, 5.35], [6.21, 4.27, 6.82], [4.45, 3.08, 7.94], [9.21, 2.66, 8.73], [9.57, 8.84, 7.32], [4.9, 0.75, 1.21], [3.84, 10.06, 9.59], [5.44, 5.06, 8.93], [4.88, 6.41, 4.86], [0.3, 5.78, 6.9], [8.23, 7.49, 8.72], [8.02, 1.11, 4.75], [3.1, 1.0, 7.44], [5.43, 1.0, 7.58], [7.88, 8.88, 4.66], [9.93, 8.45, 3.28], [0.98, 5.17, 9.31]], "O": [[8.39, 6.99, 9.99], [4.73, 1.82, 2.02], [2.87, 0.67, 4.52], [0.03, 8.23, 0.09], [10.24, 9.49, 2.42], [3.83, 0.23, 0.54], [2.88, 3.12, 3.37], [4.31, 4.25, 8.76], [9.51, 5.33, 6.42], [4.34, 0.51, 6.92], [1.06, 5.18, 7.92], [9.63, 6.67, 1.72], [6.12, 0.09, 1.05], [0.16, 5.89, 10.01], [1.62, 5.12, 2.93], [5.4, 4.13, 3.06], [10.3, 8.98, 6.18], [3.62, 6.18, 4.42], [7.01, 7.93, 8.4], [8.6, 5.14, 3.82], [5.42, 6.08, 9.78], [8.67, 8.2, 3.74], [1.61, 4.12, 5.14], [2.81, 7.26, 0.14], [7.13, 4.34, 5.84], [9.67, 2.95, 10.0], [6.56, 0.21, 7.39], [7.44, 8.16, 5.71], [8.49, 1.34, 6.06], [3.14, 2.47, 7.77], [0.7, 1.49, 4.69], [9.1, 9.96, 7.97], [8.37, 4.29, 1.4], [0.64, 7.83, 3.91], [7.12, 6.48, 2.0], [8.29, 9.79, 0.66], [6.02, 6.48, 4.08], [4.73, 9.16, 9.18], [7.65, 10.21, 4.37], [6.5, 4.8, 8.06], [5.41, 2.07, 8.38], [4.96, 3.63, 6.61], [2.86, 0.28, 8.76], [2.28, 2.42, 0.76], [2.51, 8.69, 5.55], [4.94, 7.25, 2.06], [8.08, 2.22, 4.01], [2.89, 9.09, 2.92], [0.49, 0.47, 0.35], [7.84, 1.76, 1.16], [9.34, 7.62, 7.87], [10.22, 2.51, 2.25], [4.91, 9.11, 4.85], [5.08, 6.41, 6.21], [1.89, 0.87, 6.7], [10.1, 2.76, 7.72], [1.16, 6.65, 6.24], [3.64, 4.29, 1.18], [8.05, 1.95, 8.6], [1.87, 4.27, 9.84], [3.31, 7.03, 8.03]], "Si": [[4.21, 3.33, 2.42], [8.52, 5.64, 2.28], [1.06, 8.05, 5.47], [9.07, 2.84, 1.21], [9.94, 9.59, 0.78], [3.44, 9.45, 4.39], [8.09, 0.77, 7.51]], "Y": [[3.13, 5.23, 6.54], [2.75, 6.91, 2.37], [9.79, 3.3, 5.34], [1.54, 1.16, 2.49], [6.22, 7.85, 0.2], [5.37, 8.49, 6.94], [1.34, 1.91, 9.19]], "Zn": [[7.93, 6.21, 5.45], [6.92, 3.75, 3.99]]}}, "density": {"method": "The volume that VASP's r²SCAN+rVV10 gave after the learned potential's quench.", "known_error": "It was 4% from the measured density (root mean square) in 45 oxide glasses and dense films.", "g_per_cm3": 3.26}, "thermal_conductivity": {"method": "Calculated by the harmonic theory of Allen and Feldman, in r²SCAN+rVV10 without spin, by our plane-wave PAW DFT code. That relaxed the cell's atoms again at its volume, to 0.003 eV/Å, and found its force constants by perturbation theory, at 500 eV and Γ. They were interpolated to 4×4×4 wavevectors, with the long-ranged forces of the Born charges. A mode's diffusivity sums its couplings to the others by the heat flux, and we gave that sum's delta function a Gaussian's standard deviation of 1.6 meV, which is four spacings of the lower half of the modes. The modes have Bose–Einstein statistics, and the structure is frozen at every temperature. Anharmonicity, the long free paths of sound waves, any electrons' heat and a film's interfaces are left out.", "known_error": "It usually reads low, and it failed its check on films. For about 55 bulk oxide glasses at room temperature, it gave a median 0.8 of the measured value, and 0.65 to 1.1 for eight in ten. About a quarter of those were measured as diffusivities, which we multiplied by our own heat capacities. For 19 oxide and nitride films the median was 0.8 too, but that range was 0.5 to 1.6, and it predicted the changes between one laboratory's films no better than assuming none. In–Zn and In–Ga–Zn oxides read 0.45 to 0.75, and no oxide of Hf or Zr could be checked. Other temperatures are nearly unchecked, and the cold values can be much lower still, as Si₃N₄'s was at 100 K.", "at_300_k_w_per_m_k": 0.712, "along_x_y_and_z_at_300_k_w_per_m_k": [0.68, 0.682, 0.775], "by_temperature_w_per_m_k": {"100 K": 0.389, "150 K": 0.518, "200 K": 0.603, "250 K": 0.665, "300 K": 0.712, "400 K": 0.783, "500 K": 0.832, "600 K": 0.867}}, "dielectric_response": {"method": "Perturbation theory in r²SCAN+rVV10 by our DFT code, on a shifted 2×2×2 mesh, with the ions' part from the harmonic modes at Γ. One soft mode can dominate that part in a cell.", "known_error": "These weren't themselves checked against measurements. In 356 oxide cells both constants were a median 2% above those of a method in VASP, whose static constant erred by about 25% against measured oxides. That one was 1.6 to 1.8 times too high for five of nine films with much La or Zr, and only 0.4 to 0.6 of the four highest measured constants, those of Nb₂O₅, SrTa₂O₆, LaLuO₃ and a bismuth borate.", "electronic_dielectric_constant": 2.82, "static_dielectric_constant": 7.62, "mean_born_charges_e": {"B": 2.29, "O": -1.75, "Si": 3.33, "Y": 3.77, "Zn": 2.15}}, "notes_on_the_results": {"caution": ["In this cell, as last relaxed in r²SCAN+rVV10 by our DFT code, boron has only two neighbours within 2 Å at 1 of 23 sites. The learned potential's fast quench often leaves such atoms, which a real glass needn't have. In r²SCAN+rVV10, cells with them typically have a harmonic mode at 1,800 to 2,100 cm⁻¹, which cells without them lack."]}, "run_times": ["r²SCAN+rVV10 relaxation, perturbation theory with a field and Allen–Feldman sums in our DFT code (100 atoms): 344 s on 16 vCPUs (AMD EPYC)."]}